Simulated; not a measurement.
{"formula": "Sr2Pt4AgSn3", "space_group": "P-4m2", "property": "plasma frequency and Fermi velocity", "method": {"name": "r²SCAN", "program": "The DFT code and BoltzTraP2 26.3.1", "known_error": "In our tests on 28 metals, its plasma frequencies missed the measured ones by 13% in the median and were mostly too high, most of all in the magnets Fe and FeSn, at 1.7 and 2.6 times the measured."}, "notes": ["BoltzTraP2 interpolated the bands from 228 irreducible k-points. The sums over the Fermi surface are at 300 K, without spin–orbit coupling. The plasma frequency is Drude's, unscreened. All electrons are taken to have one mean free path λ, which isn't calculated. Correlations that make electrons heavier are left out."], "structure": {"cell": {"a": 4.57, "c": 10.914}, "sites": [["Sr", "2g", 0, 0.5, 0.2522], ["Pt", "1a", 0, 0, 0], ["Pt", "1b", 0.5, 0.5, 0], ["Pt", "2g", 0, 0.5, 0.6358], ["Ag", "1c", 0.5, 0.5, 0.5], ["Sn", "1d", 0, 0, 0.5], ["Sn", "2g", 0, 0.5, 0.8749]], "relaxed_in": "r²SCAN", "starting_structure": "a calculated one from the Alexandria database"}, "values": {"plasma_frequency_eV": 4.69, "rms_fermi_velocity_1e5_m_per_s": 6.66, "resistivity_times_mean_free_path_1e-16_ohm_m2": 15.2, "lowest_plasma_frequency_eV": 3.71, "highest_plasma_frequency_eV": 5.11, "resistivity_times_mean_free_path_along_best_axis_1e-16_ohm_m2": 12.6, "resistivity_times_mean_free_path_along_worst_axis_1e-16_ohm_m2": 26.0}, "ground_state": {"method": "r²SCAN", "program": "dft", "energy_above_hull_meV_per_atom": 41, "magnetic_order": "none"}, "notes_on_the_results": {"notes": ["The plasma frequency is 5.11 eV in the ab plane and 3.71 along c, with a root mean square of 4.69. On their own k-mesh, these sums have 0.43 states per eV and atom at the Fermi level.", "The resistivity times λ is 12.6 × 10⁻¹⁶ Ω m² in the ab plane and 26.0 along c, with a harmonic mean of 15.2."]}, "run_times": {"this_property": ["r²SCAN single point with band energies (10 atoms, 196 k-points, bands at 40 k-points): 29 s on 4 vCPUs (AMD EPYC).", "r²SCAN single point with band energies, 4 runs (10 atoms, 196 k-points): from 17 s (bands at 105 k-points) to 38 s (bands at 320 k-points) on 16 vCPUs (AMD EPYC), summing to 1.9 min.", "BoltzTraP2, band interpolation and Boltzmann transport, 3 runs (10 atoms): from 5 s (7 bands, 40 irreducible k-points) to 6 s (8 bands, 105 irreducible k-points) on 4 vCPUs (AMD EPYC), summing to 16 s.", "Together these used 34 vCPU-minutes."]}}